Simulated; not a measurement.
{"formula": "In8As7P", "space_group": "F-43m", "property": "barrier to an ion's migration", "of": {"ion": "In", "charge": 3, "mechanism": "vacancy", "path": "the easiest"}, "method": {"name": "HSE06 in a supercell, on paths from nudged elastic bands in the learned potential PET-MAD", "program": "The DFT code, with UPET 0.3.1 and ASE 3.30 for the paths", "known_error": "In our tests on 21 barriers of charged defects in insulators, nearly all of them vacancies, HSE06 missed the measured one by 0.16 eV on average and was too low in 17, where r²SCAN missed by 0.13 eV; none of those had a charge of over 2, for which supercells err more."}, "notes": ["Those differ slightly, which adds to the error of any difference between the runs, and can by itself fail a check.", "The barrier is the least energy, above the lowest form of one isolated vacancy, at which the hops that were found join into an endless path. The energy to make the vacancy, its binding to other defects, and zero-point motion are left out.", "The potential's own values come from structures that the learned potential PET-MAD relaxed and DFT didn't. The potential was trained on r²SCAN, and has no notion of charge.", "HSE06 samples the supercell's whole zone with a mesh of 4 k-points.", "An element's sites are numbered in the order in which the structure lists them.", "Fixed settings of the search for hops, unless a run says otherwise: BFGS relaxes the defect's forms to 0.015 eV/Å or for 150 steps, whichever comes first. A band starts with 5 to 9 images between its ends, and has springs of 1 eV/Å² and the improved tangent. FIRE moves it to 0.3 eV/Å or for 25 steps, and then, with its top image climbing and looser limits for the others, to 0.04 eV/Å or for 80 steps. A band that passes a resting place is split there. A top image that hasn't settled is then moved on its own, by BFGS. A hop is given up if its ends relax to other places, if over 0.12 eV/Å is left on its top image, or if an atom jumps over 2.2 Å between images. In a larger cell BFGS relaxes each form and saddle to 0.01 eV/Å or for 110 steps, with a saddle kept from moving along its band. Any band still running 120 minutes into the search is stopped, and so is any relaxation at 180 minutes.", "Fixed settings of DFT's correction of a hop: it takes up to 10 quasi-Newton steps, which start from the potential's force constants and move no atom over 0.2 Å. They end once the next is predicted to change the energy by under 0.02 eV, or 0.06 after the last that is allowed, and that change is added. A saddle whose first forces reach 0.15 eV/Å (rms) is also tested by a step off it, if any step is left. HSE06 takes its own such steps after the semilocal functional's, from that one's geometry and force constants wherever it has settled the cell."], "caution": "Some of these results are doubtful; see the notes after them.", "structure": {"cell": {"a": 12.114}, "sites": [["In", "16e", 0.1251, 0.1251, 0.1251], ["In", "16e", 0.6228, 0.6228, 0.6228], ["As", "4a", 0, 0, 0], ["As", "24g", 0.5004, 0.25, 0.25], ["P", "4b", 0.5, 0.5, 0.5]], "relaxed_in": "r²SCAN+rVV10", "starting_structure": "an ordered model of a disordered alloy, made by putting other elements into a structure from the Materials Project or the Crystallography Open Database and relaxing it with the learned potential PET-OMat"}, "values": {"barrier_eV": 1.75, "path_crosses_the_crystal": "in all three directions", "hops_calculated_in_DFT": [{"between": "In1 and In1", "length_Å": 4.28, "direction": "along ⟨110⟩", "saddle_above_the_lowest_form_eV": 1.65}, {"between": "In1 and In1", "length_Å": 4.29, "direction": "along ⟨110⟩", "saddle_above_the_lowest_form_eV": 1.75}, {"between": "In1 and In2", "length_Å": 4.28, "direction": "along ⟨110⟩", "saddle_above_the_lowest_form_eV": 1.76}], "energy_above_the_lowest_form_eV": {"In1": 0.0, "In2": 0.1}, "neighbours_of_the_moving_ion": {"at_the_limiting_saddle": "3 As at 2.54 to 2.78 Å, 2 more As at 3.12 Å and 2 In at 3.51 Å", "nearest_other_atom_there": "As at 3.99 Å", "nearest_As_there_had_they_not_moved": "2.09 to 2.96 Å", "nearest_As_when_it_is_on_its_lattice_site": "4 at 2.62 Å"}, "by_the_learned_potential_alone": {"barrier_without_size_correction_eV": 1.15, "energies_along_the_limiting_hop_without_size_correction_eV": [0.0, 0.27, 0.59, 1.01, 1.15, 1.1, 0.72, 0.57, 0.0], "limiting_hop_bows_by_Å": 0.7}}, "ground_state": {"method": "r²SCAN+rVV10", "program": "dft", "energy_above_hull_meV_per_atom": 2, "magnetic_order": "none"}, "notes_on_the_results": {"notes": ["The supercell has 64 atoms and repeats every 12.1 Å, with the crystal's lattice held. The vacancy is made by removing In³⁺, against a uniform background charge, so no polaron goes with it. A real vacancy may take a lower charge than that. The lattice is r²SCAN+rVV10's, and HSE06's own could give another barrier. Nothing is added to HSE06 for the dispersion forces that the ground state's method has. The potential has no notion of charge, so its own energies may be those of another charge.", "As the potential relaxes it in this supercell, without DFT, the vacancy is lowest at In1. It is 0.14 eV higher at In2.", "The barrier isn't corrected for the strain between the defect and its periodic copies, which is often worth 0.1 eV. The potential's correction, from a cell of 256 atoms (21.0 Å), wasn't applied, since the potential is too far from HSE06 here. By a sum over point charges, the charge's interaction with its copies makes the barrier too high by about 1.2 eV divided by the static permittivity, which wasn't calculated.", "For comparison, r²SCAN+rVV10 by the DFT code puts the limiting saddle 1.61 eV above the same form of the vacancy, in the same supercell, where HSE06 has 1.75.", "On the vacancy and the saddle as r²SCAN+rVV10 had relaxed them, HSE06 found forces of 0.04 and 0.03 eV/Å (rms), so small that the gain from relaxing was only estimated.", "In the supercell the potential has 1.15 eV for the saddle that limits its own easiest path, and on the same structures, with no atom moved, a second potential, PET-OMat, has 1.16 eV.", "The search follows a limited number of forms and hops, and can miss a lower path. Of 7 candidate hops, 4 were followed to a saddle.", "The remaining notes are on the crystal's structure and ground state.", "In r²SCAN+rVV10, a gap as narrow as this crystal's is often half the real one, or less."]}, "run_times": {"this_property": ["HSE06 single point (16 atoms, 16 k-points): 48 s on 16 vCPUs (AMD EPYC).", "HSE06 single point, 7 runs (63 atoms, 4 k-points, charged cell): 56 s to 1.7 min each on 32 vCPUs, summing to 9.5 min.", "r²SCAN+rVV10 single point (16 atoms, 16 k-points): 13 s on 4 vCPUs (Intel Xeon Platinum 8175M).", "r²SCAN+rVV10 single point, 35 runs (63 atoms, 4 k-points, charged cell): 14 to 30 s each on 16 vCPUs, summing to 12 min.", "The learned potential PET-MAD, relaxations and nudged elastic bands for a vacancy's hops (63 atoms, at least 4 paths, minima and saddles relaxed again with 255 atoms): 7.9 min on 16 vCPUs (AMD EPYC).", "The learned potential PET-MAD, finite-difference Hessian to precondition DFT's steps, 5 runs (63 atoms): 46 to 68 s each on 4 vCPUs (AMD EPYC), summing to 5.3 min.", "HSE06 single point, 2 runs (63 atoms, 4 k-points, spin-polarised, charged cell): 48 to 74 min each on 32 vCPUs.", "Together these used 77 vCPU-hours."]}}